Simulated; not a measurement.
{"formula": "Ni5Si", "space_group": "P-62m", "property": "magnetic moments under pressure", "method": {"name": "r²SCAN, from cells of slightly less and more volume with the shape and atoms relaxed, at 0 K", "program": "dft", "known_error": "In our tests of r²SCAN on three strongly magnetic metals, the net moment's fall with pressure was within 12% of the measured one in two of them, but three times too small in YFe₂, and in 29 crystals whose d ln m/d ln V was 1 or more, another meta-GGA found no magnetic order in half, and typically differed by a factor of two in the rest."}, "caution": "The crystal's structure or ground state is in some doubt; see the notes after the results.", "structure": {"cell": {"a": 4.24, "c": 4.011}, "sites": [["Ni", "2c", "1/3", "2/3", 0], ["Ni", "3g", 0.3321, 0, 0.5], ["Si", "1a", 0, 0, 0]], "relaxed_in": "r²SCAN", "starting_structure": "a calculated one from the Alexandria database"}, "values": {"log_moment_slope_with_log_volume": 4.26, "hydrostatic_bulk_modulus_GPa": 232}, "ground_state": {"method": "r²SCAN", "program": "dft", "energy_above_hull_meV_per_atom": 49, "magnetic_order": "antiferromagnetic", "kind_of_order_is_decided_in_this_method": false}, "notes_on_the_results": {"notes": ["With 2% less and more volume (steps of 0.02 in ln V), and the shape and atoms relaxed, in the same magnetic order, the pressure changes by +4.87 and −4.41 GPa, which is a bulk modulus of 232 GPa. Each 1% of volume changes a by 0.33% and c by 0.35%.", "The integral of the spin density's size, which is 0.22 μB per atom, changes by −8.57% when squeezed and by +8.47% when stretched, so d ln m/d ln V is 4.26.", "The remaining notes are on the crystal's structure and ground state.", "Another structure of this formula, one from Alexandria in space group Cmmm, lies 21 meV per atom below the crystal.", "The magnetic order is undecided, since the lowest states are too close to rank with confidence. DFT often gives a metal weak moments that the real one lacks, so this one's may not be real."]}, "run_times": {"this_property": ["r²SCAN relaxation in a fixed cell, 5 runs (12 atoms, 864 k-points, spin-polarised): from 22 s (1 step) to 42 s (3 steps) on 16 vCPUs (AMD EPYC), summing to 2.7 min."]}}